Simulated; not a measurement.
{"formula": "Zr2Mn3Ga", "space_group": "R-3m", "property": "electric field gradients and quadrupole couplings", "method": {"name": "r²SCAN", "program": "dft", "known_error": "In our tests on 74 crystals, none a known magnet or with a U, 83 quadrupole couplings lay typically 10% from the measured ones, but small ones can be far off, and in four salts with nearly degenerate d orbitals Fe's Mössbauer splittings were mostly 1.6 to 3 times too large."}, "notes": ["The gradients are for atoms at rest. Vzz is the tensor's principal value of largest size. A coupling is the size of eQVzz/h, for the isotope's tabulated quadrupole moment Q (Stone, IAEA, INDC(NDS)-0833, 2021).", "The remaining notes are on the crystal's structure and ground state.", "r²SCAN can give a metal moments that are too large, or that the real one lacks, and can choose the wrong order.", "r²SCAN's large moments on Mn made several metals' volumes over 5% too large in our tests."], "caution": "Some of these results are doubtful; see the notes after them.", "values": {"sites": {"Zr": {"Vzz_1e21_V_per_m2": 2.28, "asymmetry": 0.74, "isotope": "91Zr", "quadrupole_coupling_size_MHz": 9.71, "highest_NQR_line_MHz": 2.68}, "Mn": {"Vzz_1e21_V_per_m2": 3.26, "asymmetry": 0.48, "isotope": "55Mn", "quadrupole_coupling_size_MHz": 26.0, "highest_NQR_line_MHz": 7.5}, "Ga": {"Vzz_1e21_V_per_m2": -1.68, "asymmetry": 0.46, "Vzz_axis": "at 49° to its shortest bond (to Mn)", "isotope": "69Ga", "quadrupole_coupling_size_MHz": 6.94, "highest_NQR_line_MHz": 3.59}}}, "structure": {"cell": {"a": 5.227, "c": 12.796}, "sites": [["Zr", "6c", 0, 0, 0.3793], ["Mn", "9d", 0.5, 0, 0.5], ["Ga", "3a", 0, 0, 0]], "relaxed_in": "r²SCAN", "starting_structure": "a calculated one from the Alexandria database"}, "ground_state": {"method": "r²SCAN", "program": "dft", "energy_above_hull_meV_per_atom": 23, "magnetic_order": "antiferromagnetic"}, "notes_on_the_results": {"notes": ["By Löwdin's projections, Ga's p orbital along the axis of Vzz holds 1.01 electrons, and the two across it 0.99 each on average. These counts move charge from anions to cations, so they compare only between sites with like neighbours, and to about 0.03 electron. In our tests an imbalance of under 0.2 electron followed the gradient poorly.", "At Zr and Mn, a coarser mesh of k-points may change the gradient by up to a quarter, or by 0.04 × 10²¹ V/m² where it is small.", "The gradients are those of the magnetic state, whose order, uneven filling of the orbitals or slight distortion can give a site a gradient or an asymmetry that the structure's symmetry forbids. Where it makes a site's atoms differ, the largest is given. Vzz runs from −2.01 to +3.26 at Mn. An NQR line leaves out the hyperfine field of that order, which would split it.", "The remaining notes are on the crystal's structure and ground state.", "Another structure of this formula, one built by analogy with a form of Zr₂Fe₃Ga, in space group P6_3/mmc, lies 18 meV per atom below the crystal.", "A non-collinear magnetic order, of which none was calculated, is likely to be lower.", "In its magnetic order, a distortion strains the crystal by up to 1.9% and shifts atoms by up to 0.02 Å, which is averaged out in the structure that is given."]}, "run_times": {"this_property": ["r²SCAN single point with electric field gradients, 2 runs (12 atoms, spin-polarised): 44 s (480 k-points) and 1.7 min (864 k-points) on 16 vCPUs (Intel Xeon).", "r²SCAN single point (12 atoms, 480 k-points, spin-polarised): 26 s on 16 vCPUs (AMD EPYC).", "Together these used 45 vCPU-minutes."]}}